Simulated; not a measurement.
{"formula": "CaAg4Al6", "space_group": "P-6m2", "property": "plasma frequency and Fermi velocity", "method": {"name": "r²SCAN", "program": "The DFT code and BoltzTraP2 26.3.1", "known_error": "In our tests on 28 metals, its plasma frequencies missed the measured ones by 13% in the median and were mostly too high, most of all in the magnets Fe and FeSn, at 1.7 and 2.6 times the measured."}, "notes": ["BoltzTraP2 interpolated the bands from 576 irreducible k-points. The sums over the Fermi surface are at 300 K, without spin–orbit coupling. The plasma frequency is Drude's, unscreened. All electrons are taken to have one mean free path λ, which isn't calculated. Correlations that make electrons heavier are left out."], "values": {"plasma_frequency_eV": 4.7, "rms_fermi_velocity_1e5_m_per_s": 6.84, "resistivity_times_mean_free_path_1e-16_ohm_m2": 18.4, "lowest_plasma_frequency_eV": 4.12, "highest_plasma_frequency_eV": 5.67, "resistivity_times_mean_free_path_along_best_axis_1e-16_ohm_m2": 13.9, "resistivity_times_mean_free_path_along_worst_axis_1e-16_ohm_m2": 21.9}, "structure": {"cell": {"a": 7.438, "c": 4.21}, "sites": [["Ca", "1a", 0, 0, 0], ["Ag", "1c", "1/3", "2/3", 0], ["Ag", "3k", 0.7991, 0.2009, 0.5], ["Al", "3j", 0.536, 0.464, 0], ["Al", "3k", 0.2037, 0.7963, 0.5]], "relaxed_in": "r²SCAN", "starting_structure": "a calculated one from the Alexandria database"}, "ground_state": {"method": "r²SCAN", "program": "dft", "energy_above_hull_meV_per_atom": 38, "magnetic_order": "none"}, "notes_on_the_results": {"notes": ["The plasma frequency is 4.12 eV in the ab plane and 5.67 along c, with a root mean square of 4.70. On their own k-mesh, these sums have 0.33 states per eV and atom at the Fermi level.", "The resistivity times λ is 21.9 × 10⁻¹⁶ Ω m² in the ab plane and 13.9 along c, with a harmonic mean of 18.4."]}, "run_times": {"this_property": ["r²SCAN single point with band energies (11 atoms, 270 k-points, bands at 48 k-points): 22 s on 4 vCPUs (AMD EPYC).", "r²SCAN single point with band energies, 6 runs (11 atoms, 270 k-points): from 12 s (bands at 108 k-points) to 23 s (bands at 576 k-points) on 16 vCPUs (AMD EPYC), summing to 1.7 min.", "BoltzTraP2, band interpolation and Boltzmann transport, 4 runs (11 atoms, 6 bands): from 9 s (48 irreducible k-points) to 10 s (576 irreducible k-points) on 4 vCPUs (AMD EPYC), summing to 39 s.", "Together these used 32 vCPU-minutes."]}}